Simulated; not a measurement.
{"formula": "CuHgPO4", "space_group": "C2/m", "property": "band gap", "method": {"name": "HSE06, without phonons or spin–orbit coupling, but for the values that name the coupling", "program": "dft", "known_error": "In our tests on nine magnetic oxides of copper, HSE06's gap was always wider than the measured one, by 1.4 eV on average."}, "notes": ["Whether the gap is direct is judged in the zone of the magnetic cell, which is twice as large as the crystal's primitive cell and folds its bands.", "Excitations within a partly filled d shell can absorb light far below this gap.", "That is with the moments along c, and is only an estimate, since a magnet's band edges may be other states in the two methods.", "The remaining notes are on the crystal's structure and ground state.", "r²SCAN binds monovalent Cu in oxides too weakly against divalent Cu and the metal, by about 0.1 eV for each Cu atom in our test against measurement. So it makes Cu₂O unstable against CuO and Cu, though the real one is stable.", "r²SCAN can choose the wrong magnetic order, or give one to a crystal that really has none."], "values": {"band_gap_eV": 3.78, "gap_type": "indirect, but nearly direct", "least_direct_gap_eV": 3.8, "band_gap_with_spin_orbit_eV": 3.77, "sizes_of_the_largest_moments_within_atomic_spheres_μB": {"Cu": 0.76}}, "structure": {"cell": {"a": 8.45, "b": 6.129, "c": 8.205, "beta": 114.79}, "sites": [["Cu", "4i", 0.1502, 0, 0.1711], ["Hg", "4i", 0.4438, 0, 0.6214], ["P", "4i", 0.2323, 0, 0.8429], ["O", "4i", 0.0336, 0, 0.7484], ["O", "4i", 0.2993, 0, 0.0478], ["O", "8j", 0.189, 0.3059, 0.2224]], "relaxed_in": "r²SCAN", "starting_structure": "a calculated one from the Alexandria database"}, "ground_state": {"method": "r²SCAN", "program": "dft", "energy_above_hull_meV_per_atom": 21, "band_gap_eV": 1.57, "band_gap_with_spin_orbit_eV": 1.56, "magnetic_order": "antiferromagnetic"}, "notes_on_the_results": {"notes": ["The gap with spin–orbit coupling is HSE06's, less the 0.01 eV that the coupling takes from the gap in r²SCAN on this structure."]}, "run_times": {"this_property": ["HSE06 single point with band energies (28 atoms, 24 k-points, bands at 6 k-points, spin-polarised): 51 s on 16 vCPUs (AMD EPYC)."]}}